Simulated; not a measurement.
{"formula": "C26H36N2O4", "space_group": "P-1", "property": "spin–orbit splittings at the band edges", "method": {"name": "r²SCAN with spin–orbit coupling", "program": "dft", "known_error": "In our tests on 11 semiconductors with no atom heavier than tellurium, r²SCAN's split-off energies were typically 5% under the measured ones (in Carrier and Wei, arXiv:cond-mat/0403409), while its gaps are usually too narrow, and its spin splittings have had only one test against measurement (Sakano et al., arXiv:1205.3005)."}, "notes": ["The bands, and so the gap, were made self-consistent with spin–orbit coupling, with no atom moved.", "The crystal has an inversion, which with time reversal keeps every level twofold, so no band's spins are split.", "Coordinates of k are in the reciprocal axes of the conventional cell.", "The remaining notes are on the crystal's structure and ground state.", "In a crystal of molecules, the gap in r²SCAN+rVV10 was typically 35 to 45% narrower than by G₀W₀ in our tests."], "structure": {"cell": {"a": 6.806, "b": 6.771, "c": 12.385, "alpha": 91.41, "beta": 99.03, "gamma": 100.24}, "sites": [["C", "2i", -0.0122, 0.3181, 0.3883], ["C", "2i", 0.0663, 0.1616, 0.7923], ["C", "2i", 0.089, 0.9884, 0.8504], ["C", "2i", 0.0758, 0.2957, 0.0674], ["C", "2i", 0.2094, 0.4474, 0.691], ["C", "2i", 0.2333, 0.2713, 0.7519], ["C", "2i", 0.208, 0.2941, 0.4015], ["C", "2i", 0.2522, 0.1082, 0.46], ["C", "2i", 0.2767, 0.9305, 0.8695], ["C", "2i", 0.2893, 0.3824, 0.0529], ["C", "2i", 0.4204, 0.2071, 0.7706], ["C", "2i", 0.4426, 0.0397, 0.8293], ["C", "2i", 0.4756, 0.0944, 0.4731], ["H", "2i", 0.0274, 0.7303, 0.011], ["H", "2i", 0.0597, 0.6695, 0.5315], ["H", "2i", 0.0181, 0.3952, 0.1211], ["H", "2i", 0.1102, 0.8148, 0.6559], ["H", "2i", 0.0951, 0.6578, 0.2685], ["H", "2i", 0.1621, 0.9737, 0.4136], ["H", "2i", 0.2051, 0.1087, 0.5406], ["H", "2i", 0.2508, 0.2889, 0.3198], ["H", "2i", 0.2961, 0.8, 0.9159], ["H", "2i", 0.2957, 0.5307, 0.0198], ["H", "2i", 0.3434, 0.5294, 0.6616], ["H", "2i", 0.3024, 0.4292, 0.4459], ["H", "2i", 0.3443, 0.2857, -0.0027], ["H", "2i", 0.3904, 0.4, 0.1316], ["H", "2i", 0.4341, 0.7733, 0.478], ["H", "2i", 0.4117, 1.0067, 0.1555], ["H", "2i", 0.4773, 0.9004, 0.6077], ["H", "2i", 0.4526, 0.709, 0.2615], ["O", "2i", 0.0823, 0.108, 0.1174], ["O", "2i", 0.1144, 0.7829, 0.2232], ["N", "2i", 0.0376, 0.5043, 0.6722]], "relaxed_in": "r²SCAN+rVV10", "starting_structure": "a measured one from the Crystallography Open Database"}, "values": {"r²SCAN_gap_without_the_coupling_eV": 2.67, "r²SCAN_gap_with_the_coupling_eV": 2.67, "valence_top_at": "near k = (−0.5, 0.42, 0.25)", "conduction_bottom_at": "near k = (−0.42, 0.5, 0.21)", "valence_spin_splitting_meV": 0, "valence_spin_splitting_coefficient_α_eV_Å": 0, "conduction_spin_splitting_meV": 0, "conduction_spin_splitting_coefficient_α_eV_Å": 0}, "ground_state": {"method": "r²SCAN+rVV10", "program": "dft", "energy_above_hull_meV_per_atom": 149, "magnetic_order": "none"}, "notes_on_the_results": {"notes": ["Without the coupling, neither edge is a threefold level that lies clear of the other bands, so no split-off energy is given.", "The remaining notes are on the crystal's structure and ground state.", "Its volume ends 7% smaller than in the measured structure from which it began. The calculation leaves out thermal and zero-point expansion."]}, "run_times": {"this_property": ["r²SCAN single point, 2 runs (68 atoms): 8 s (18 k-points) and 18 s (80 k-points) on 16 vCPUs (AMD EPYC).", "r²SCAN single point with band energies, 3 runs (68 atoms, 18 k-points): from 10 s (bands at 15 k-points) to 25 s (bands at 105 k-points) on 16 vCPUs (AMD EPYC), summing to 48 s.", "r²SCAN+SOC single point with band energies (68 atoms, 18 k-points, with a search for the band edges over many further k-points): 23 s on 16 vCPUs (AMD EPYC).", "Together these used 26 vCPU-minutes."]}}